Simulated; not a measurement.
{"formula": "Ba9In4", "space_group": "I4/m", "property": "a calculation that gave no result", "of": {"calculation": "small strains"}, "method": {"name": "small strains, for the crystal as relaxed in r²SCAN", "program": "The DFT code for the ground state"}, "caution": "The crystal's structure or ground state is in some doubt; see the notes after the results.", "structure": {"cell": {"a": 14.121, "c": 5.98}, "sites": [["Ba", "2a", 0, 0, 0], ["Ba", "8h", 0.1154, 0.3707, 0], ["Ba", "8h", 0.3128, 0.6099, 0], ["In", "8h", 0.099, 0.7609, 0]], "relaxed_in": "r²SCAN", "starting_structure": "a calculated one from the Materials Project"}, "ground_state": {"method": "r²SCAN", "program": "dft", "energy_above_hull_meV_per_atom": 20, "magnetic_order": "ferromagnetic", "kind_of_order_is_decided_in_this_method": false}, "notes_on_the_results": {"notes": ["A strained cell's electrons did not reach self-consistency.", "The remaining notes are on the crystal's structure and ground state.", "The magnetic order is undecided, since the lowest states are too close to rank with confidence. DFT often gives a metal weak moments that the real one lacks, so this one's may not be real."]}, "run_times": {"this_calculation": ["r²SCAN relaxation in a fixed cell for the elastic constants, 2 runs (13 atoms, 8×8×8 k-mesh, spin-polarised): 28 min (6 steps) and 82 min (7 steps) on 16 vCPUs (AMD EPYC).", "r²SCAN relaxation in a fixed cell for the elastic constants, with its SCF unconverged, 6 runs (13 atoms, 8×8×8 k-mesh, spin-polarised): 14 to 55 min each on 16 vCPUs (AMD EPYC), summing to 2.7 h.", "Together these used 73 vCPU-hours."]}}